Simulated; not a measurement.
{"material": "amorphous SiO₂/largely crystalline HfO₂ with an oxide layer of 50% Be and 50% Tm", "family": "dipole layers between amorphous silica and largely crystalline hafnia", "design": {"dopant": "Be", "codopant": "Tm", "share": 50}, "added_cations_1e14_per_cm2": {"Be": 3.63, "Tm": 3.63}, "method": "Learned potentials made this structure. NEP89 quenched the two films, and PET-MAD relaxed them, and then, with every mass set to 25 u, melted the middle of the stack at 5000 K, held it at 3200 K for 4.5 ps, cooled it to 1400 K in 9 ps and then to 100 K, and relaxed it. r²SCAN in our DFT code at 500 eV (PAW, Γ point, dipole correction) then relaxed it for up to 12 steps, towards 0.12 eV/Å. Atoms tagged 0 stayed where the potentials put them, and those tagged 2 moved as one body. The undoped stacks' and crystalline oxides' values were calculated beforehand in our DFT code, with the same PAW files. A threshold shift is the vacuum step of a blank, which is the same stack with a layer of HfO₂, less this stack's. The learned potential is poor for open 4f shells, so it melted Lu in place of Tm, and only the DFT relaxation tells the two apart. There Tm is trivalent, with its 4f electrons held in the core, so their levels are left out of the gap.", "check_against_measurements": "This method missed its check: for six elements, differences between mean shifts were 0.32 V off, where 0.25 was allowed and predicting no change gives 0.44. That supports a large change's direction, and not its size. The other quantities are unchecked. No measured shift was compared for Be. No measured shift was compared for Tm.", "limits": "There is no silicon channel, gate metal or fixed charge, and the layer was put at the interface by hand. The potentials have no explicit long-range electrostatics. PET-MAD's energies favour large dipoles more than r²SCAN's do, so it probably exaggerates differences between layers. The slab's free faces can set its gap. The melt's height is fixed by an assumed volume for each oxide, which the added thickness mostly repeats.", "note": "This is one small glass. Its step scatters from glass to glass by 0.6 to 1.2 V, depending on the layer, so only the mean of many is a prediction. A state's shares are as our DFT code divides it among the atoms, and another division would give other shares.", "caution": "Some of these results are doubtful; see the notes after them.", "zero_of_the_shifts": "The blank only adds HfO₂ to HfO₂, which should shift nothing, yet its vacuum step lies 0.26 ± 0.05 V from that of the stack with no layer, for an unknown cause. So the zero of these shifts is unsure by about that much, and those from the blank were mostly more negative than the measured ones. This layer's mean shift is negative from the blank and positive from the stack with no layer, so the calculation doesn't show which way it moves a threshold.", "threshold_shift_of_all_cells_V": {"mean": -0.06, "standard_error": 0.083, "cells": 127, "mean_from_the_stack_with_no_layer": 0.203}, "r2SCAN": {"vacuum_step_hafnia_less_silica_eV": -1.031, "slab_gap_eV": 4.367, "highest_filled_state_shares": {"O": 0.94, "Si": 0.02, "Hf": 0.01, "Be": 0.01, "Tm": 0.01}, "lowest_empty_state_shares": {"O": 0.41, "Si": 0.0, "Hf": 0.59, "Be": 0.0, "Tm": 0.0}, "threshold_shift_V": 0.065, "largest_force_left_eV_per_angstrom": 0.118, "dopants": {"Be": {"effective_coordination_number": 3.08, "oxygen_bond_angstrom": 1.577, "share_of_its_oxygens_on_Si": 0.31, "share_of_its_oxygens_on_Hf": 0.69}, "Tm": {"effective_coordination_number": 5.05, "oxygen_bond_angstrom": 2.216, "share_of_its_oxygens_on_Si": 0.6, "share_of_its_oxygens_on_Hf": 0.55}}, "Si_O_Si_bridges": 40, "oxygens_on_one_Si": 17, "O_O_bonds": 0}, "HSE06_on_that_structure": {"vacuum_step_hafnia_less_silica_eV": -1.15, "slab_gap_eV": 5.432}, "structure_from_the_learned_potentials": {"cell_angstrom": [10.5, 10.5, 28.0], "elements": "O Si Si Si O O O Si O O O O O O O Si O O Si Si O O Si O O Si O O Si O Si O Si O Si O O O Si O O O O O Si Si O O O Si O O O O Si O O Si O O O O O Si O Si O Si Si Si O O O O Hf O O O Hf Hf O Hf O Hf Hf O O Hf O O O O Hf O O O O Hf Hf O O O Hf O O Hf O O O O Hf O Hf Hf O O Hf Hf Hf O O O O O O O O O Hf O O Hf Hf Hf Hf O O O O Hf O O O O O O Be Be Tm Tm Tm O O Be O O O Be O O O Tm", "tags": "000101011001010100111011011100010111100000010000100101010111101011000101121212111112222212121112122222221121222112121211212212111121221211222111111111111111111111", "positions_angstrom": [[7.743, 0.365, 5.557], [9.655, 6.299, 8.175], [7.18, 1.645, 6.432], [5.133, 7.115, 13.901], [1.966, 5.513, 5.759], [2.633, 3.717, 9.769], [10.245, 7.582, 7.39], [2.779, 9.604, 10.297], [0.804, 2.548, 11.36], [6.762, 8.245, 5.362], [7.498, 1.3, 8.01], [8.833, 1.533, 11.278], [8.402, 5.485, 7.525], [6.211, 4.038, 19.174], [0.429, 5.288, 8.097], [7.369, 2.259, 15.983], [3.124, 0.401, 6.783], [3.268, 7.054, 7.521], [1.129, 8.846, 13.002], [1.541, 6.093, 11.81], [4.867, 6.328, 9.683], [9.973, 4.476, 5.805], [4.124, 7.12, 10.873], [3.446, 0.554, 10.714], [5.882, 6.712, 7.35], [9.157, 5.414, 10.716], [5.91, 1.491, 11.373], [7.369, 10.233, 10.082], [1.796, 0.036, 7.653], [5.55, 1.588, 6.232], [4.544, 6.226, 8.108], [3.488, 2.637, 12.152], [3.195, 3.532, 8.2], [9.111, 6.666, 9.636], [5.991, 4.846, 15.613], [6.058, 5.873, 14.354], [8.24, 5.633, 11.99], [1.057, 1.199, 8.548], [6.973, 10.341, 8.559], [4.412, 6.795, 5.223], [4.245, 4.676, 7.725], [9.366, 8.758, 5.371], [4.045, 2.17, 8.308], [2.559, 6.706, 10.73], [7.913, 9.271, 5.951], [8.308, 4.665, 6.128], [7.144, 5.593, 5.324], [2.264, 9.379, 8.698], [0.208, 5.554, 11.194], [2.872, 6.86, 5.943], [5.365, 10.351, 8.201], [4.103, 8.687, 10.515], [7.734, 9.245, 7.6], [4.289, 0.758, 13.444], [6.051, 6.814, 5.738], [9.086, 4.021, 9.913], [7.751, 3.126, 6.102], [7.386, 0.691, 11.419], [8.818, 2.692, 16.559], [1.685, 9.344, 11.514], [1.326, 7.178, 12.99], [1.903, 3.441, 7.188], [5.803, 8.563, 14.17], [0.908, 4.65, 6.664], [10.156, 9.318, 13.358], [4.38, 1.214, 11.875], [0.64, 10.018, 6.682], [0.274, 8.526, 6.191], [4.538, 0.976, 7.35], [2.235, 3.383, 11.314], [1.712, 7.989, 5.553], [6.686, 3.382, 15.077], [4.38, 4.171, 15.266], [2.256, 5.664, 20.956], [9.928, 2.424, 18.573], [10.229, 2.169, 20.749], [3.772, 7.179, 14.825], [2.257, 9.164, 20.959], [1.985, 0.609, 17.357], [0.331, 5.576, 18.551], [2.445, 6.048, 17.659], [7.436, 5.558, 18.362], [7.52, 0.689, 15.518], [3.723, 9.163, 22.356], [6.387, 0.42, 21.254], [7.502, 2.171, 20.957], [4.975, 5.669, 20.772], [6.387, 7.418, 21.255], [8.994, 4.205, 18.767], [5.018, 0.417, 22.729], [0.946, 7.636, 18.986], [7.833, 3.92, 22.773], [10.041, 9.282, 18.405], [3.67, 3.725, 18.582], [9.174, 6.717, 18.044], [7.5, 9.17, 20.959], [3.314, 1.183, 15.86], [3.723, 2.163, 22.356], [8.98, 2.168, 22.337], [10.272, 7.419, 22.704], [7.831, 0.421, 22.772], [10.228, 5.668, 20.749], [3.722, 5.663, 22.354], [4.974, 9.169, 20.773], [0.959, 3.776, 19.181], [10.36, 3.299, 15.26], [2.575, 7.413, 22.773], [0.876, 0.35, 19.071], [2.575, 3.913, 22.772], [5.018, 7.415, 22.73], [1.143, 0.414, 21.237], [5.422, 5.459, 17.09], [3.498, 2.609, 14.487], [1.143, 3.913, 21.234], [0.697, 7.365, 15.734], [2.574, 0.413, 22.777], [4.962, 2.313, 18.725], [8.98, 5.667, 22.337], [9.346, 6.445, 15.868], [3.607, 0.73, 18.636], [10.273, 3.915, 22.705], [2.867, 9.073, 17.293], [10.27, 0.418, 22.705], [5.018, 3.917, 22.73], [6.304, 7.079, 19.108], [4.976, 2.17, 20.773], [6.105, 0.262, 19.159], [8.513, 8.952, 16.988], [4.482, 9.349, 18.683], [0.234, 4.983, 16.62], [2.257, 2.162, 20.958], [4.314, 5.628, 18.732], [1.142, 7.414, 21.234], [8.978, 9.168, 22.337], [7.22, 10.4, 17.431], [7.502, 5.669, 20.958], [7.604, 5.361, 16.356], [6.36, 1.975, 17.252], [7.833, 7.418, 22.771], [6.387, 3.919, 21.255], [10.228, 9.168, 20.749], [0.523, 9.803, 16.7], [0.728, 2.163, 16.992], [3.661, 7.552, 19.119], [7.383, 10.316, 12.702], [4.745, 6.85, 12.324], [8.63, 5.908, 13.411], [1.063, 8.84, 15.58], [8.206, 9.358, 14.238], [4.112, 9.542, 15.114], [2.266, 5.782, 15.554], [2.249, 4.699, 12.291], [9.977, 2.128, 13.782], [9.992, 2.033, 12.314], [2.005, 9.316, 14.346], [8.872, 0.54, 18.552], [9.538, 4.982, 14.388], [2.392, 7.646, 18.172], [1.842, 3.616, 14.794], [5.491, 9.442, 16.948], [8.493, 7.241, 14.27], [10.042, 2.239, 9.586]]}, "structure_after_r2SCAN": {"cell_angstrom": [10.5, 10.5, 28.0], "elements": "O Si Si Si O O O Si O O O O O O O Si O O Si Si O O Si O O Si O O Si O Si O Si O Si O O O Si O O O O O Si Si O O O Si O O O O Si O O Si O O O O O Si O Si O Si Si Si O O O O Hf O O O Hf Hf O Hf O Hf Hf O O Hf O O O O Hf O O O O Hf Hf O O O Hf O O Hf O O O O Hf O Hf Hf O O Hf Hf Hf O O O O O O O O O Hf O O Hf Hf Hf Hf O O O O Hf O O O O O O Be Be Tm Tm Tm O O Be O O O Be O O O Tm", "tags": "000101011001010100111011011100010111100000010000100101010111101011000101121212111112222212121112122222221121222112121211212212111121221211222111111111111111111111", "positions_angstrom": [[7.743, 0.365, 5.557], [9.655, 6.299, 8.175], [7.18, 1.645, 6.432], [5.163, 6.79, 13.766], [1.966, 5.513, 5.759], [2.632, 3.675, 9.763], [10.245, 7.582, 7.39], [2.77, 9.528, 10.276], [0.792, 2.418, 11.275], [6.762, 8.245, 5.362], [7.498, 1.3, 8.01], [8.811, 1.465, 11.221], [8.402, 5.485, 7.525], [6.244, 3.589, 18.946], [0.429, 5.288, 8.097], [7.357, 1.871, 15.782], [3.124, 0.401, 6.783], [3.268, 7.054, 7.521], [1.106, 8.684, 12.897], [1.5, 5.926, 11.68], [4.911, 6.295, 9.659], [9.973, 4.476, 5.805], [4.049, 6.974, 10.824], [3.482, 0.466, 10.596], [5.882, 6.712, 7.35], [9.102, 5.285, 10.618], [5.928, 1.434, 11.298], [7.391, 10.157, 10.058], [1.796, 0.036, 7.653], [5.55, 1.588, 6.232], [4.544, 6.226, 8.108], [3.479, 2.482, 12.094], [3.195, 3.532, 8.2], [9.12, 6.628, 9.646], [6.025, 4.496, 15.411], [6.099, 5.54, 14.165], [8.142, 5.378, 11.866], [1.057, 1.199, 8.548], [6.973, 10.341, 8.559], [4.412, 6.795, 5.223], [4.245, 4.676, 7.725], [9.366, 8.758, 5.371], [4.045, 2.17, 8.308], [2.507, 6.518, 10.57], [7.913, 9.271, 5.951], [8.308, 4.665, 6.128], [7.144, 5.593, 5.324], [2.264, 9.379, 8.698], [0.15, 5.343, 11.135], [2.872, 6.86, 5.943], [5.365, 10.351, 8.201], [4.039, 8.561, 10.576], [7.734, 9.245, 7.6], [4.314, 0.521, 13.287], [6.051, 6.814, 5.738], [9.022, 3.958, 9.718], [7.751, 3.126, 6.102], [7.387, 0.617, 11.391], [8.799, 2.313, 16.354], [1.653, 9.293, 11.457], [1.328, 7.038, 12.821], [1.903, 3.441, 7.188], [5.864, 8.234, 13.975], [0.908, 4.65, 6.664], [10.119, 9.089, 13.234], [4.405, 1.097, 11.765], [0.64, 10.018, 6.682], [0.274, 8.526, 6.191], [4.538, 0.976, 7.35], [2.22, 3.248, 11.279], [1.712, 7.989, 5.553], [6.623, 2.982, 14.888], [4.366, 3.918, 15.067], [2.298, 5.213, 20.725], [9.944, 1.989, 18.375], [10.271, 1.718, 20.518], [3.83, 6.889, 14.717], [2.298, 8.714, 20.728], [2.002, 0.187, 17.171], [0.379, 5.136, 18.325], [2.508, 5.62, 17.424], [7.476, 5.126, 18.144], [7.526, 0.302, 15.331], [3.764, 8.712, 22.125], [6.428, -0.031, 21.023], [7.544, 1.72, 20.726], [5.016, 5.218, 20.541], [6.428, 6.967, 21.024], [9.039, 3.783, 18.541], [5.059, -0.034, 22.498], [1.004, 7.195, 18.758], [7.874, 3.469, 22.542], [10.054, 8.83, 18.202], [3.696, 3.3, 18.338], [9.215, 6.304, 17.838], [7.541, 8.719, 20.728], [3.405, 0.829, 15.76], [3.764, 1.712, 22.125], [9.021, 1.717, 22.106], [10.313, 6.968, 22.473], [7.873, -0.03, 22.541], [10.269, 5.216, 20.518], [3.763, 5.212, 22.123], [5.016, 8.718, 20.542], [0.994, 3.335, 18.947], [10.379, 2.905, 15.104], [2.616, 6.962, 22.542], [0.906, -0.084, 18.87], [2.616, 3.462, 22.541], [5.059, 6.964, 22.498], [1.184, -0.038, 21.006], [5.492, 5.061, 16.908], [3.558, 2.265, 14.392], [1.184, 3.462, 21.003], [0.763, 6.965, 15.54], [2.616, -0.038, 22.546], [4.962, 1.877, 18.505], [9.021, 5.216, 22.106], [9.402, 6.071, 15.67], [3.621, 0.282, 18.466], [10.314, 3.464, 22.474], [2.907, 8.656, 17.054], [10.311, -0.033, 22.474], [5.059, 3.466, 22.5], [6.36, 6.651, 18.896], [5.017, 1.719, 20.542], [6.139, -0.18, 18.939], [8.532, 8.532, 16.762], [4.513, 8.917, 18.465], [0.285, 4.588, 16.401], [2.299, 1.711, 20.728], [4.343, 5.199, 18.516], [1.183, 6.963, 21.004], [9.02, 8.717, 22.106], [7.257, 9.996, 17.226], [7.543, 5.218, 20.726], [7.646, 4.958, 16.127], [6.359, 1.559, 17.047], [7.874, 6.967, 22.54], [6.428, 3.468, 21.024], [10.269, 8.717, 20.518], [0.542, 9.375, 16.54], [0.721, 1.72, 16.787], [3.697, 7.122, 18.896], [7.364, 10.209, 12.644], [4.655, 6.56, 12.235], [8.629, 5.548, 13.267], [1.146, 8.435, 15.454], [8.155, 9.004, 14.058], [4.156, 9.204, 14.97], [2.33, 5.366, 15.309], [2.214, 4.57, 12.26], [10.041, 1.727, 13.647], [10.042, 1.818, 12.19], [2.011, 9.061, 14.244], [8.902, 0.101, 18.35], [9.56, 4.6, 14.182], [2.438, 7.201, 17.939], [1.871, 3.19, 14.632], [5.537, 9.025, 16.741], [8.541, 6.882, 14.102], [9.944, 2.157, 9.486]]}, "notes_on_the_results": {"known_limit": "Where our DFT code holds a lanthanide's 4f shell in the core, it uses pslibrary's PAW files with an added f projector. That projector was set by agreement with VASP, so a repeat in VASP isn't wholly independent. "}, "run_times": ["melt and quench of 2 cells with the learned potential PET-MAD, 64 runs (162 atoms): 2,083 to 5,245 s each on 4 vCPUs (AMD EPYC, Intel Xeon).", "r²SCAN relaxation in our DFT code, 128 runs (162 atoms): 116 to 1,040 s each on 16 vCPUs (AMD EPYC, Intel Xeon).", "HSE06 single point in our DFT code, 4 runs (162 atoms): 441 to 1,067 s each on 16 vCPUs (AMD EPYC, Intel Xeon)."]}